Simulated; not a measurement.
{"formula": "CuNbSe2", "space_group": "P2_1/m", "property": "Bader charges", "method": {"name": "r²SCAN, with Bader's analysis of the density", "program": "our DFT code", "known_error": "In our tests on over 100 crystals, our DFT code's and VASP's mean charges of an element differed by 0.01 e in the median, and by about 0.3 e at most, in perchlorates, where our DFT code's match a calculation with all the electrons."}, "notes": ["A Bader charge is not an oxidation state: in a salt it's usually smaller, and in an alloy it also counts how the atoms share the space.", "Our own script averages the atoms' charges, and gives any maximum of the density on a bond between two like atoms of a non-metal or metalloid to those atoms.", "Electrons between the atoms, as in an electride, count as an atom's unless the density has a maximum there.", "The remaining notes are on the crystal's structure and ground state.", "r²SCAN puts Cu's and Ag's filled d levels too high, so such a compound's gap is typically 0.6 to 1.1 eV too narrow, and can close."], "values": {"mean_charges_e": {"Cu": 0.35, "Nb": 1.3, "Se": -0.82}, "mean_basin_volumes_Å3": {"Cu": 13.1, "Nb": 14.5, "Se": 24.0}}, "structure": {"cell": {"a": 6.372, "b": 3.612, "c": 6.865, "beta": 106.72}, "sites": [["Cu", "2e", 0.1241, 0.25, 0.0835], ["Nb", "2e", 0.319, 0.25, 0.5069], ["Se", "2e", 0.5165, 0.25, 0.2224], ["Se", "2e", 0.9847, 0.25, 0.7101]], "relaxed_in": "r²SCAN", "starting_structure": "a calculated one from the Alexandria database"}, "ground_state": {"method": "r²SCAN", "program": "our DFT code", "energy_above_hull_meV_per_atom": 64, "magnetic_order": "none"}, "run_times": {"this_property": ["Our DFT code, r²SCAN single point with Bader charges (8 atoms, 560 k-points): 9 s on 16 vCPUs (AMD EPYC)."]}}